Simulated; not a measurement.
{"material": "amorphous SiO₂/largely crystalline HfO₂ with an oxide layer of Ba, at 10.9×10¹⁴ cations/cm²", "family": "thinner and thicker dipole layers between amorphous silica and largely crystalline hafnia", "design": {"dopant": "Ba", "codopant": null, "share": 50, "cations": 12}, "added_cations_1e14_per_cm2": {"Ba": 10.88}, "method": "Learned potentials made this structure. NEP89 quenched the two films, and PET-MAD relaxed them, and then, with every mass set to 25 u, melted the middle of the stack at 5000 K, held it at 3200 K for 4.5 ps, cooled it to 1400 K in 9 ps and then to 100 K, and relaxed it. r²SCAN at 500 eV (PAW, Γ point, dipole correction) then relaxed it for up to 12 steps, towards 0.12 eV/Å. Atoms tagged 0 stayed where the potentials put them, and those tagged 2 moved as one body. The undoped stacks' and crystalline oxides' values were calculated beforehand in the DFT code, with the same PAW files. A threshold shift is the vacuum step of a blank, which is the same stack with a layer of HfO₂, less this stack's. The blank's layer has as many cations as this one. What HSE06 adds to the blank is taken from a blank with eight. No cell was tested for whether bonds still join the silica to the hafnia.", "check_against_measurements": "At this dose the method failed its check. With La, Al and Y, mean shifts from the blank were 0.37 V off, where predicting no shift gives 0.29, though the three came out in the measured order. From the stack with no layer, which wasn't the check's zero, they were 0.20 V off. The measured values were interpolated or scaled from other doses, and the other elements and quantities are unchecked at this one. No measured shift was compared for Ba.", "limits": "There is no silicon channel, gate metal or fixed charge, and the layer was put at the interface by hand. The potentials have no explicit long-range electrostatics. PET-MAD's energies favour large dipoles more than r²SCAN's do, so it probably exaggerates differences between layers. The slab's free faces can set its gap. The melt's height is fixed by an assumed volume for each oxide, which the added thickness mostly repeats.", "note": "This is one small glass. Its step scatters from glass to glass by 0.6 to 1.2 V, depending on the layer, so only the mean of many is a prediction. A state's shares are as the DFT code divides it among the atoms, and another division would give other shares.", "zero_of_the_shifts": "The blank only adds HfO₂ to HfO₂, which should shift nothing, yet its vacuum step lies 0.41 ± 0.05 V from that of the stack with no layer, for an unknown cause. So the zero of these shifts is unsure by about that much, and those from the blank were mostly more negative than the measured ones.", "threshold_shift_of_all_cells_V": {"mean": -1.905, "standard_error": 0.092, "cells": 128, "mean_from_the_stack_with_no_layer": -1.495}, "r2SCAN": {"vacuum_step_hafnia_less_silica_eV": 0.218, "slab_gap_eV": 3.692, "highest_filled_state_shares": {"Si": 0.0, "O": 0.94, "Hf": 0.03, "Ba": 0.03}, "lowest_empty_state_shares": {"Si": 0.08, "O": 0.6, "Hf": 0.01, "Ba": 0.31}, "threshold_shift_V": -1.647, "largest_force_left_eV_per_angstrom": 0.091, "dopants": {"Ba": {"effective_coordination_number": 5.52, "oxygen_bond_angstrom": 2.686, "share_of_its_oxygens_on_Si": 0.61, "share_of_its_oxygens_on_Hf": 0.39}}, "Si_O_Si_bridges": 42, "oxygens_on_one_Si": 13, "O_O_bonds": 0}, "structure_from_the_learned_potentials": {"cell_angstrom": [10.5, 10.5, 31.0], "elements": "Si Si O O O Si O Si Si O O Si O O Si O O O O O O Si O O Si Si Si Si O O O Si O O O O Si O Si O O O O O Si O O O Si O O Si O Si O O Si O O O Si O Si O O O O O Si O Si O O O O Hf O Hf O Hf O O Hf O Hf Hf O O Hf O O O Hf O Hf O Hf O O O Hf O Hf O Hf Hf O Hf O O O O O O O O O O O O Hf O O O O Hf Hf O O Hf O O O Hf Hf Hf O Hf O O Hf O O O O Ba Ba Ba O O O Ba O O O O Ba O Ba Ba O Ba O O Ba Ba Ba Ba", "tags": "011011000100011110110110101111011001110111111100100100111010000011000100212111112222122221121212211111221112212111212121221212121222212221112211111111111111111111111111", "positions_angstrom": [[5.265, 9.789, 6.076], [7.452, 5.859, 9.114], [0.659, 5.726, 13.744], [4.364, 3.748, 6.481], [8.562, 5.398, 10.216], [0.772, 6.45, 12.338], [2.082, 4.79, 7.132], [4.171, 7.804, 8.09], [0.012, 1.104, 6.803], [5.339, 0.387, 10.859], [4.382, 6.175, 7.809], [0.307, 8.926, 5.812], [2.952, 1.602, 7.286], [8.344, 1.384, 12.433], [0.089, 8.659, 10.704], [8.048, 3.943, 12.795], [7.518, 1.544, 14.93], [5.263, 8.869, 7.454], [9.682, 3.175, 10.915], [3.172, 9.654, 11.774], [6.665, 4.502, 8.602], [3.774, 0.472, 10.997], [1.762, 2.924, 9.044], [0.81, 10.486, 5.915], [8.758, 0.954, 14.111], [8.231, 9.89, 6.048], [3.066, 8.101, 11.058], [6.021, 7.161, 11.444], [3.251, 4.322, 12.787], [3.823, 10.391, 17.129], [0.596, 0.721, 8.301], [6.566, 4.565, 13.157], [0.608, 5.326, 11.095], [3.448, 6.298, 5.44], [4.139, 8.991, 5.15], [10.315, 10.135, 11.173], [3.642, 9.759, 15.634], [3.469, 1.859, 11.897], [2.056, 1.378, 8.619], [3.355, 0.594, 14.707], [9.404, 8.251, 9.601], [10.21, 7.646, 11.995], [6.304, 5.657, 12.017], [7.162, 2.664, 10.448], [9.973, 4.63, 10.169], [4.96, 8.927, 15.091], [1.498, 8.148, 5.021], [10.365, 4.466, 8.608], [8.258, 2.802, 11.659], [6.758, 9.815, 5.39], [2.825, 8.132, 7.231], [5.965, 3.348, 9.532], [8.307, 6.558, 7.901], [2.994, 7.885, 5.624], [3.934, 8.174, 9.609], [2.884, 0.553, 9.665], [4.217, 3.353, 12.01], [8.932, 0.849, 6.44], [1.57, 8.255, 10.2], [9.318, 9.075, 5.122], [3.603, 5.219, 6.701], [0.397, 2.699, 6.693], [4.455, 2.186, 7.088], [5.073, 0.924, 6.251], [4.76, 3.786, 10.52], [2.209, 7.235, 12.301], [5.297, 2.321, 8.487], [10.45, 8.149, 7.23], [1.056, 3.74, 7.801], [6.498, 6.972, 9.839], [9.045, 8.014, 8.059], [8.076, 9.159, 7.482], [2.132, 5.55, 25.92], [5.591, 10.154, 22.151], [9.128, 5.549, 25.916], [9.088, 8.259, 20.444], [1.809, 1.562, 21.633], [3.757, 5.614, 21.841], [7.392, 4.597, 20.115], [7.536, 0.469, 21.772], [9.121, 2.74, 25.976], [2.127, 0.299, 25.926], [0.379, 1.591, 25.554], [0.383, 0.337, 23.97], [7.279, 6.205, 18.669], [9.134, 9.428, 24.456], [9.133, 0.3, 25.927], [0.378, 3.064, 24.167], [3.88, 6.839, 25.552], [7.215, 7.133, 20.533], [8.813, 7.634, 18.52], [5.629, 7.989, 25.979], [7.57, 5.603, 21.864], [5.625, 0.299, 25.912], [2.221, 8.17, 20.583], [7.388, 0.332, 23.97], [2.131, 4.177, 24.448], [5.611, 4.739, 22.203], [2.188, 4.299, 22.284], [1.748, 2.246, 18.662], [5.604, 3.314, 19.889], [0.419, 7.07, 20.252], [9.125, 4.174, 24.45], [7.366, 5.586, 23.97], [0.364, 5.667, 21.791], [3.714, 0.435, 21.773], [2.324, 8.782, 15.587], [5.623, 4.179, 24.452], [2.132, 2.741, 25.977], [9.159, 4.389, 22.314], [2.13, 7.991, 25.978], [0.599, 4.386, 20.188], [2.148, 9.566, 22.354], [3.352, 9.89, 20.133], [7.384, 8.31, 24.167], [9.355, 1.515, 21.645], [5.625, 5.547, 25.93], [9.128, 9.527, 22.365], [3.868, 0.33, 23.965], [6.854, 2.049, 20.825], [5.63, 9.421, 24.449], [5.622, 2.739, 25.977], [3.647, 4.579, 19.975], [3.881, 8.306, 24.159], [8.531, 5.041, 17.601], [3.875, 1.59, 25.546], [2.197, 3.091, 20.395], [3.877, 3.054, 24.151], [7.898, 9.927, 20.127], [7.379, 6.839, 25.554], [0.383, 8.31, 24.157], [0.384, 5.587, 23.965], [7.372, 3.059, 24.157], [0.312, 0.241, 21.893], [0.383, 6.843, 25.548], [2.131, 9.427, 24.45], [3.884, 5.583, 23.968], [4.059, 6.24, 18.457], [0.392, 9.578, 20.24], [2.102, 6.822, 22.118], [7.375, 1.593, 25.548], [9.135, 7.989, 25.979], [5.636, 4.849, 18.375], [4.096, 7.092, 20.533], [10.229, 1.543, 14.391], [7.383, 7.836, 14.771], [9.142, 2.862, 19.607], [1.459, 10.106, 17.93], [4.455, 7.372, 11.76], [5.704, 7.307, 17.859], [6.413, 5.228, 14.59], [0.987, 9.811, 13.595], [2.473, 7.648, 18.609], [6.871, 8.308, 12.166], [4.116, 2.179, 20.806], [5.597, 3.226, 12.93], [5.62, 9.761, 18.854], [5.643, 2.201, 18.284], [3.489, 6.472, 14.524], [7.67, 10.16, 10.354], [3.098, 5.366, 16.972], [7.039, 3.475, 16.414], [9.19, 6.873, 22.007], [8.758, 9.844, 14.158], [5.658, 0.36, 13.485], [3.509, 2.569, 16.881], [0.454, 6.042, 17.845], [0.99, 3.235, 13.003]]}, "structure_after_r2SCAN": {"cell_angstrom": [10.5, 10.5, 31.0], "elements": "Si Si O O O Si O Si Si O O Si O O Si O O O O O O Si O O Si Si Si Si O O O Si O O O O Si O Si O O O O O Si O O O Si O O Si O Si O O Si O O O Si O Si O O O O O Si O Si O O O O Hf O Hf O Hf O O Hf O Hf Hf O O Hf O O O Hf O Hf O Hf O O O Hf O Hf O Hf Hf O Hf O O O O O O O O O O O O Hf O O O O Hf Hf O O Hf O O O Hf Hf Hf O Hf O O Hf O O O O Ba Ba Ba O O O Ba O O O O Ba O Ba Ba O Ba O O Ba Ba Ba Ba", "tags": "011011000100011110110110101111011001110111111100100100111010000011000100212111112222122221121212211111221112212111212121221212121222212221112211111111111111111111111111", "positions_angstrom": [[5.265, 9.789, 6.076], [7.48, 5.833, 9.119], [0.63, 5.64, 13.745], [4.364, 3.748, 6.481], [8.584, 5.368, 10.221], [0.787, 6.385, 12.356], [2.082, 4.79, 7.132], [4.171, 7.804, 8.09], [0.012, 1.104, 6.803], [5.344, 0.339, 10.804], [4.382, 6.175, 7.809], [0.307, 8.926, 5.812], [2.952, 1.602, 7.286], [8.376, 1.289, 12.36], [0.11, 8.576, 10.733], [8.085, 3.843, 12.771], [7.546, 1.316, 14.845], [5.263, 8.869, 7.454], [9.707, 3.116, 10.879], [3.212, 9.575, 11.764], [6.665, 4.502, 8.602], [3.785, 0.406, 10.979], [1.775, 2.926, 9.036], [0.81, 10.486, 5.915], [8.803, 0.78, 14.015], [8.231, 9.89, 6.048], [3.066, 8.02, 11.068], [5.996, 7.072, 11.448], [3.244, 4.24, 12.765], [4.09, 9.882, 17.222], [0.596, 0.721, 8.301], [6.614, 4.448, 13.197], [0.637, 5.265, 11.103], [3.448, 6.298, 5.44], [4.139, 8.991, 5.15], [10.396, 10.052, 11.219], [3.812, 9.402, 15.7], [3.505, 1.776, 11.913], [2.056, 1.378, 8.619], [3.504, 0.296, 14.862], [9.427, 8.228, 9.598], [10.193, 7.542, 11.984], [6.375, 5.635, 12.132], [7.187, 2.63, 10.412], [9.993, 4.591, 10.179], [5.079, 8.591, 15.024], [1.498, 8.148, 5.021], [10.365, 4.466, 8.608], [8.288, 2.721, 11.621], [6.758, 9.815, 5.39], [2.825, 8.132, 7.231], [5.981, 3.332, 9.534], [8.307, 6.558, 7.901], [2.994, 7.885, 5.624], [3.932, 8.185, 9.601], [2.854, 0.538, 9.678], [4.237, 3.277, 12.016], [8.932, 0.849, 6.44], [1.577, 8.127, 10.211], [9.318, 9.075, 5.122], [3.603, 5.219, 6.701], [0.397, 2.699, 6.693], [4.455, 2.186, 7.088], [5.073, 0.924, 6.251], [4.787, 3.758, 10.539], [2.2, 7.21, 12.368], [5.297, 2.321, 8.487], [10.45, 8.149, 7.23], [1.056, 3.74, 7.801], [6.505, 6.904, 9.861], [9.045, 8.014, 8.059], [8.076, 9.159, 7.482], [2.433, 4.804, 26.105], [5.89, 9.45, 22.322], [9.428, 4.804, 26.102], [9.39, 7.555, 20.684], [2.12, 0.844, 21.835], [4.043, 4.882, 22.017], [7.711, 3.901, 20.278], [7.83, -0.242, 21.947], [9.422, 1.994, 26.161], [2.427, -0.447, 26.111], [0.68, 0.845, 25.739], [0.684, -0.408, 24.156], [7.562, 5.587, 18.881], [9.435, 8.683, 24.642], [9.433, -0.445, 26.113], [0.679, 2.318, 24.353], [4.181, 6.094, 25.738], [7.512, 6.435, 20.76], [9.139, 6.946, 18.748], [5.93, 7.244, 26.165], [7.872, 4.863, 22.051], [5.926, -0.447, 26.098], [2.515, 7.462, 20.809], [7.688, -0.414, 24.155], [2.431, 3.431, 24.634], [5.902, 3.995, 22.348], [2.489, 3.561, 22.465], [1.974, 1.563, 18.858], [5.903, 2.65, 20.071], [0.726, 6.368, 20.485], [9.426, 3.429, 24.636], [7.666, 4.84, 24.155], [0.653, 4.942, 22.002], [4.017, -0.272, 21.952], [2.463, 8.468, 15.628], [5.924, 3.433, 24.638], [2.433, 1.996, 26.162], [9.453, 3.657, 22.503], [2.431, 7.246, 26.163], [0.863, 3.673, 20.386], [2.457, 8.837, 22.528], [3.662, 9.19, 20.309], [7.685, 7.564, 24.353], [9.653, 0.793, 21.787], [5.926, 4.802, 26.116], [9.424, 8.81, 22.544], [4.168, -0.416, 24.15], [7.132, 1.312, 20.95], [5.931, 8.675, 24.634], [5.923, 1.994, 26.162], [3.891, 3.867, 20.129], [4.182, 7.56, 24.345], [8.753, 4.394, 17.758], [4.176, 0.844, 25.731], [2.473, 2.386, 20.599], [4.178, 2.308, 24.337], [8.184, 9.216, 20.306], [7.68, 6.093, 25.739], [0.684, 7.564, 24.343], [0.685, 4.841, 24.15], [7.673, 2.314, 24.343], [0.61, -0.456, 22.09], [0.683, 6.097, 25.733], [2.432, 8.682, 24.636], [4.185, 4.837, 24.154], [4.344, 5.65, 18.623], [0.688, 8.874, 20.443], [2.409, 6.091, 22.331], [7.676, 0.847, 25.734], [9.436, 7.244, 26.165], [5.894, 4.266, 18.625], [4.365, 6.374, 20.704], [10.255, 1.4, 14.326], [7.489, 7.602, 14.612], [9.409, 2.126, 19.724], [1.779, 9.443, 18.183], [4.41, 7.174, 11.675], [5.99, 6.723, 18.052], [6.508, 5.034, 14.662], [1.121, 9.68, 13.697], [2.731, 7.004, 18.785], [6.772, 8.289, 12.135], [4.408, 1.458, 20.935], [5.617, 3.149, 12.922], [5.913, 9.25, 18.999], [5.977, 1.628, 18.405], [3.547, 6.203, 14.658], [7.679, 10.07, 10.402], [3.406, 4.816, 17.07], [7.097, 3.155, 16.478], [9.489, 6.143, 22.224], [8.847, 9.673, 14.016], [5.662, 0.166, 13.482], [3.726, 2.054, 17.119], [0.705, 5.337, 18.139], [0.97, 3.173, 13.046]]}, "run_times": ["melt and quench of 2 cells with the learned potential PET-MAD, 64 runs (168 atoms): 2,013 to 5,289 s each on 4 vCPUs (AMD EPYC, Intel Xeon).", "r²SCAN relaxation, 127 runs (168 atoms): 137 to 1,746 s each on 16 vCPUs (AMD EPYC, Intel Xeon).", "HSE06 single point, 4 runs (168 atoms): 495 to 1,125 s each on 16 vCPUs (AMD EPYC, Intel Xeon).", "r²SCAN relaxation (168 atoms): 643 s on 16 vCPUs (AMD EPYC)."]}